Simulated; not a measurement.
{"formula": "YVO2(SeO3)2", "space_group": "Aem2", "property": "orbital make-up of the electronic states", "method": {"name": "r²SCAN, with Löwdin's projections of the states", "program": "our DFT code", "known_error": "In our tests on 61 crystals, our DFT code and VASP agreed within 0.05 eV on a centre and 1 point on a share nine times in ten, but another choice of orbitals often changes a share by 10 to 60% of itself, and typically moves a centre by 0.1 eV, or by 0.3 for an early metal's d and 0.7 for a metal's p."}, "notes": ["Our DFT code projects the states on free atoms' orbitals, made orthogonal by Löwdin's method, and our own script averages over energy, so counts and shares are approximate.", "A shell's centre is the mean energy of the middle 80% of its filled states, over all its element's atoms, and its marks are the means around their 10% and 90% points. Its count includes its share of the bonds, so a formally empty shell has one too.", "What a shell has below the lowest energy that is counted, as in the 2s bands of N, O and F, is left out, so its count can be short.", "Energies are from the valence-band top, and states are counted down to −12 eV. A shell may have gaps between its marks, so its centre is a mean and needn't be a level. Weight in a distant band can pull a mark far out, and the centre too.", "The shares of the highest filled and the lowest empty state are means over any states that are degenerate with them. Those within 0.3 eV can differ, since a flatter band nearby can outweigh that state.", "The rest of the states lies in shells that aren't named, such as most elements' outer s, or in no orbital, as between the atoms. Most metals' empty p shells aren't projected on, so their neighbours' counts and shares take in part of that weight.", "The d shell of Y is wide enough to take in part of the neighbours' states, so its weight in the filled states can be too high.", "These states are calculated without spin–orbit coupling, which would split Se 4p.", "The remaining notes are on the crystal's structure and ground state.", "The gap in r²SCAN is typically 20 to 30% too narrow, by our tests."], "structure": {"cell": {"a": 10.58, "b": 7.255, "c": 8.055}, "sites": [["Y", "4a", 0, 0, 0], ["V", "4b", 0.5, 0, 0.0095], ["Se", "4c", 0.2021, 0.25, 0.311], ["Se", "4c", 0.2738, 0.25, 0.8523], ["O", "4b", 0.5, 0, 0.2079], ["O", "4c", 0.1229, 0.25, 0.9269], ["O", "4c", 0.1375, 0.25, 0.5093], ["O", "4c", 0.4664, 0.25, 0.4711], ["O", "8d", 0.1122, 0.0697, 0.2433], ["O", "8d", 0.3242, 0.0626, 0.9665]], "relaxed_in": "r²SCAN", "starting_structure": "a measured one from the Crystallography Open Database"}, "values": {"filled_shells": {"Y 4d": {"electrons_per_atom": 1.1, "centre_eV": -3.95, "lower_mark_eV": -7.0, "upper_mark_eV": -1.7}, "V 3d": {"electrons_per_atom": 2.9, "centre_eV": -3.7, "lower_mark_eV": -5.5, "upper_mark_eV": -1.9}, "Se 4p": {"electrons_per_atom": 2.0, "centre_eV": -5.4, "lower_mark_eV": -6.8, "upper_mark_eV": -1.8}, "O 2p": {"electrons_per_atom": 4.8, "centre_eV": -3.09, "lower_mark_eV": -6.2, "upper_mark_eV": -1.1}}, "shares_within_0.3_eV_of_the_valence_band_top_percent": {"O 2p": 98, "V 3d": 1, "the rest": 1}, "shares_within_0.3_eV_of_the_conduction_band_bottom_percent": {"V 3d": 82, "O 2p": 14, "Se 4p": 2, "the rest": 2}, "shares_of_the_highest_filled_state_percent": {"O 2p": 98, "the rest": 1}, "shares_of_the_lowest_empty_state_percent": {"V 3d": 85, "O 2p": 11, "Se 4p": 2, "the rest": 1}}, "ground_state": {"method": "r²SCAN", "program": "our DFT code", "energy_above_hull_meV_per_atom": 14, "magnetic_order": "none"}, "run_times": {"this_property": ["Our DFT code, r²SCAN single point with density of states (24 atoms, 75 k-points, 726-point k-mesh for the density of states): 73 s on 16 vCPUs (AMD EPYC)."]}}